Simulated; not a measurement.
{"formula": "C28H16Cu2FeN12", "space_group": "P-1", "property": "refractive index and optical absorption", "method": {"name": "r²SCAN+rVV10 by independent particles, moved to HSE06's gap, without excitons, local fields, phonons or spin–orbit coupling", "program": "dft"}, "notes": ["Local fields would lower the index and the absorption most for light polarised perpendicular to its layers. In our tests on four layered semiconductors, that index less the one within the layers was 0.2 to 0.6 too high, so a large birefringence may be half the real one, and a small one many times too small or of the wrong sign.", "The onsets share the error of HSE06's gap. In our tests on eight compounds of Cr, Fe, Co or Ni without moments, HSE06's gap was always wider than the measured one, by 0.5 to 2.3 eV, about as much as it lay above plain r²SCAN's.", "Coordinates of k are in the reciprocal axes of the conventional cell.", "The remaining notes are on the crystal's structure and ground state.", "The gap in r²SCAN+rVV10 is typically 20 to 30% too narrow, by our tests."], "caution": "Some of these results are doubtful; see the notes after them.", "structure": {"cell": {"a": 6.69, "b": 7.605, "c": 13.37, "alpha": 75.41, "beta": 84.65, "gamma": 80.38}, "sites": [["Fe", "1a", 0, 0, 0], ["Cu", "2i", 0.4348, 0.398, 0.082], ["C", "2i", 0.0087, 0.8386, 0.2177], ["C", "2i", 0.0361, 0.6034, 0.7638], ["C", "2i", 0.0604, 0.2433, 0.6825], ["C", "2i", 0.0617, 0.7098, 0.6646], ["C", "2i", 0.0892, 0.6588, 0.3881], ["C", "2i", 0.1902, 0.5702, 0.8314], ["C", "2i", 0.2449, 0.7796, 0.6368], ["C", "2i", 0.2688, 0.242, 0.6592], ["C", "2i", 0.2742, 0.8943, 0.5364], ["C", "2i", 0.275, 0.2205, 0.0748], ["C", "2i", 0.3149, 0.651, 0.0364], ["C", "2i", 0.3172, 0.0879, 0.8375], ["C", "2i", 0.3939, 0.7401, 0.7091], ["C", "2i", 0.3969, 0.1599, 0.7389], ["N", "2i", 0.1166, 0.0879, 0.8591], ["N", "2i", 0.1721, 0.1294, 0.0511], ["N", "2i", 0.1988, 0.7872, 0.0223], ["N", "2i", 0.2175, 0.5731, 0.4399], ["N", "2i", 0.2918, 0.9892, 0.4547], ["N", "2i", 0.3662, 0.6381, 0.8052], ["H", "2i", 0.0557, 0.259, 0.3902], ["H", "2i", 0.1034, 0.4526, 0.2094], ["H", "2i", 0.1686, 0.8395, 0.1974], ["H", "2i", 0.1736, 0.4882, 0.9099], ["H", "2i", 0.3256, 0.3065, 0.5825], ["H", "2i", 0.4137, 0.0283, 0.9017], ["H", "2i", 0.4405, 0.8478, 0.2754], ["H", "2i", 0.4641, 0.2055, 0.3108]], "relaxed_in": "r²SCAN+rVV10", "starting_structure": "a measured one from the Crystallography Open Database"}, "values": {"refractive_index_at_long_wavelengths": 1.9, "electronic_permittivity": 3.59, "refractive_index_at_589_nm": 1.98, "refractive_index_at_589_nm_by_polarisation": {"at 24° from b": 1.76, "at 10° from a": 2.0, "at 37° from c": 2.17}, "birefringence_at_long_wavelengths": 0.355, "birefringence_at_589_nm": 0.414, "abbe_number": null, "onset_of_direct_absorption_at_1_per_μm_eV": 2.76, "onset_above_band_gap_eV": 0.04, "onset_of_direct_absorption_at_10_per_μm_eV": 3.04, "direct_absorption_at_589_nm_per_μm": 0, "efficiency_of_an_ideal_solar_cell_0.5_μm_thick_by_direct_absorption_percent": 7.4}, "ground_state": {"method": "r²SCAN+rVV10", "program": "dft", "energy_above_hull_meV_per_atom": 283, "magnetic_order": "none"}, "notes_on_the_results": {"notes": ["The shift to HSE06's gap, of 1.24 eV, is probably set by d or f levels. It would then be false for the other transitions, and this spectrum far from the real one.", "Every transition is moved up by 1.24 eV, which makes the least direct gap 2.74 eV, as in HSE06. The band gap in HSE06 is 2.72 eV, and without phonons nothing is absorbed between the two.", "The transition across r²SCAN+rVV10's least direct gap, at the zone-boundary point k = (0.5, 0, 0), is weak: its Kane energy 2|p|²/m is 0.01 eV, as a mean over polarisations. The first transition at that point whose mean Kane energy is 1 eV or more lies 2.90 eV higher.", "Some polarisation reaches 1 per μm at 2.74 eV, and at 3.12 eV all of them do, a spread of 0.37 eV. The first polarisation lies at 44° from c and the last at 31° from a, 83° apart.", "Up to 10 eV, the mean ε₂, smoothed by 0.1 eV, has 5 peaks, of which the lowest in energy and the most prominent are 1.1 at 3.3 eV, 7.5 at 5.7 eV, 5.0 at 6.3 eV and 1.7 at 7.9 eV.", "The mean index rises by 0.0987 from 656 to 486 nm, for an Abbe number of 10.0, which doesn't count, since the crystal absorbs at or near those wavelengths.", "Sunlight (AM1.5G) offers 3.8 mA/cm² above the band gap of 2.72 eV, of which a film 500 nm thick on a mirror, with no reflection at its front, absorbs 3.3. With only the radiative loss of a perfect absorber with that gap, a film's efficiency would be 7.4%.", "If this gap lies between the filled and the empty d levels of Fe, HSE06 may overstate it, since in pyrite it sets such levels over 1 eV farther apart than GW does (Zhang and Jiang, 2021, Front. Chem. 9, 747972). The onsets would then be too high, and the index too low.", "The remaining notes are on the crystal's structure and ground state.", "Its volume ends 6% smaller than in the measured structure from which it began. The calculation leaves out thermal and zero-point expansion."], "on_the_method": {"known_error": "In our test on pyrite, in which so large a shift was set by d levels, this method put the edge of absorption over 1 eV too high."}}, "run_times": {"this_property": ["HSE06 single point with band energies (59 atoms, 18 k-points, bands at 7 k-points): 46 s on 32 vCPUs (AMD EPYC).", "r²SCAN+rVV10 single point with independent-particle optics (59 atoms, 30 k-points, 277 bands, k·p interpolation between the k-points): 47 s on 16 vCPUs (AMD EPYC).", "r²SCAN+rVV10 single point with independent-particle optics (59 atoms, 30 k-points, 1 k-point for the optics, 83 empty bands): 49 s on 16 vCPUs (AMD EPYC).", "Together these used 50 vCPU-minutes."]}}